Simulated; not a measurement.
{"formula": "AgIn5Se8", "space_group": "P-42m", "property": "point defect", "of": {"defect": "Tb on Ag's site"}, "method": {"name": "r²SCAN+rVV10 supercell at one k-point, searched from several starting structures in PBEsol, corrected for its size, and set against HSE06's band edges, with the 4f electrons of Tb held in the core, as many as Tb³⁺ has", "program": "VASP 6.6.1, with our DFT code for the band edges and the permittivity, and pydefect 0.10.1 for the correction", "known_error": "This sort of defect wasn't checked systematically, but donors' levels deeper than 0.1 eV were 0.4 eV from measured ones on average, and anion vacancies' 0.6 eV; any level at which the 4f shell of Tb gains or loses an electron is missing, and so is any charge that needs one; formation energies were 0.5 eV off for Schottky and Frenkel pairs, nearly all in halides, and a like calculation of neutral oxygen vacancies was 0.8 eV off."}, "notes": ["Charges from +2 to 0 were calculated, in a supercell of 56 atoms whose images lie 11.6 Å apart. There, at one mean-value k-point, away from Γ, VASP relaxed ten defect structures with PBEsol, and then, with r²SCAN+rVV10, the best at each charge that the defect held. A relaxation stops, often at its first step in the second functional, once it is predicted to gain under 4 meV more in the first or 8 meV in the second, and that gain is counted. One that runs out of steps may have up to 50 meV left. The size correction (after Kumagai and Oba) uses a static permittivity of 10.4 to 11.5 by axis.", "Only the nearest neighbours are listed, so longer bonds may be left out.", "The remaining notes are on the crystal's structure and ground state.", "A real form can lie above another if it is made at high pressure or temperature. DFT can also misrank two forms, as r²SCAN puts rutile above anatase, and hcp Co above bcc.", "r²SCAN+rVV10 puts Cu's and Ag's filled d levels too high, so such a compound's gap is typically 0.6 to 1.1 eV too narrow, and can close."], "caution": "Some of these results are doubtful; see the notes after them.", "structure": {"cell": {"a": 5.799, "c": 11.761}, "sites": [["Ag", "1a", 0, 0, 0], ["In", "1b", 0.5, 0.5, 0.5], ["In", "4m", 0, 0.5, 0.2453], ["Se", "4n", 0.225, 0.225, 0.3883], ["Se", "4n", 0.2754, 0.2754, 0.8836]], "relaxed_in": "r²SCAN+rVV10", "starting_structure": "a measured one from the Crystallography Open Database"}, "values": {"host_band_gap_eV": 1.18, "stable_charges": [2, 1, 0], "further_charges_may_be_stable": true, "transition_levels": [{"charges": "+2/+1", "above_valence_band_eV": 1.12, "below_conduction_band_eV": 0.06, "kind": "shallow donor"}, {"charges": "+1/0", "above_valence_band_eV": 1.17, "below_conduction_band_eV": 0.02, "kind": "shallow donor"}], "formation_energy_with_fermi_level_at_valence_band_top_eV": {"+2": -0.22, "+1": 0.9, "0": 2.06}, "formation_energy_with_fermi_level_in_mid_gap_eV": 0.96, "growth_for_these_energies": {"favours_the_defect": "most", "chemical_potentials_from_elements_at_0_K_eV": {"Tb": -4.52, "Ag": 0.0}, "in_equilibrium_with": ["elemental Ag", "solid AgIn₃Se₅ (structure by analogy)", "solid In₂Se₃ (structure by analogy)", "solid Tb₃InSe₆ (structure by analogy)"]}}, "ground_state": {"method": "r²SCAN+rVV10", "program": "our DFT code", "energy_above_hull_meV_per_atom": 6, "magnetic_order": "none"}, "notes_on_the_results": {"notes": ["Aligned by the mean electrostatic potential, HSE06's valence-band top lies 0.36 eV below r²SCAN+rVV10's, and its conduction-band bottom 0.19 eV above r²SCAN+rVV10's, whose gap is 0.63 eV with the supercell's settings. Unless it is said below, a deep level stays put while those edges move, so its depth changes by that edge's shift.", "The level (+2/+1) is shallow: no deeper state of its electron was found by a search that began in PBEsol, and a hydrogen-like model with a calculated band mass of 0.14 free-electron masses binds it by roughly 0.063 eV. The level (+1/0) is shallow: no deeper state of its electron was found by a search that began in PBEsol, and a hydrogen-like model with a calculated band mass of 0.14 free-electron masses binds it by roughly 0.016 eV.", "At a charge of +2, it has 4 Se at 2.73 Å, where Ag had 4 Se at 2.64 Å.", "These energies put the crystal 2 meV per atom above its competing phases of other formulas, which is within the functional's error, so it is taken as level with them, which narrows the chemical potentials' range or fixes them.", "The 4f electrons of Tb are held in the core, so any band edge, level or trapping that they would bring is left out. No run was made at a negative charge, since the search stops where PBEsol shows no level of the defect's own for more electrons, so such a state isn't ruled out.", "With the Fermi level less than 0.11 eV above the valence-band top its energy is below zero, so it would form until it had pushed the Fermi level back.", "The remaining notes are on the crystal's structure and ground state.", "The crystal lies 6 meV per atom above another structure of this formula, one built by analogy with a form of AgIn₅S₈, in space group F-43m."]}, "run_times": {"this_property": ["Our DFT code, r²SCAN single point, 2 runs (14 atoms): 17 s (32 k-points) and 29 s (100 k-points) on 4 vCPUs (AMD EPYC).", "Our DFT code, r²SCAN single point with band energies (14 atoms, 64 k-points, bands at 59 k-points): 21 s on 16 vCPUs (AMD EPYC).", "Our DFT code, r²SCAN single point with band energies (14 atoms, 64 k-points, bands at 14 k-points): 31 s on 4 vCPUs (AMD EPYC).", "Our DFT code, HSE06 single point with band energies (14 atoms, 75 k-points, bands at 2 k-points): 4.1 min on 16 vCPUs (AMD EPYC).", "Our DFT code, r²SCAN single point with band energies (14 atoms, 75 k-points, bands at 4 k-points): 15 s on 4 vCPUs (AMD EPYC).", "Our DFT code, r²SCAN DFPT Γ-point phonons, permittivity and Born charges with their ground state (14 atoms, 100 k-points, 405-point k-mesh for the density and further k-points of its own for the field's response): 4.1 min on 16 vCPUs (AMD EPYC).", "pydefect, finite-size charge corrections, 6 runs: 2 to 5 s each on 4 vCPUs (AMD EPYC), summing to 19 s.", "Its runs, timed or not, include those on the perfect crystal, and any on an element, but not those behind its hull of competing phases."]}}